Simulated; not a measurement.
{"formula": "CuPdS6", "space_group": "P-1", "property": "electric field gradients and quadrupole couplings", "method": {"name": "r²SCAN+rVV10", "program": "dft", "known_error": "In our tests on 74 crystals, none a known magnet or with a U, 83 quadrupole couplings lay typically 10% from the measured ones, but small ones can be far off, and in four salts with nearly degenerate d orbitals Fe's Mössbauer splittings were mostly 1.6 to 3 times too large."}, "notes": ["The gradients are for atoms at rest. Vzz is the tensor's principal value of largest size. A coupling is the size of eQVzz/h, for the isotope's tabulated quadrupole moment Q (Stone, IAEA, INDC(NDS)-0833, 2021). A site's number counts its element's sites in the structure's order.", "The gradients are those of the magnetic state, whose order, uneven filling of the orbitals or slight distortion can give a site a gradient or an asymmetry that the structure's symmetry forbids. Where it makes a site's atoms differ, the largest is given. An NQR line leaves out the hyperfine field of that order, which would split it."], "caution": "Some of these results are doubtful; see the notes after them.", "structure": {"cell": {"a": 5.402, "b": 5.404, "c": 6.103, "alpha": 108.88, "beta": 108.96, "gamma": 94.55}, "sites": [["Cu", "1a", 0, 0, 0], ["Pd", "1e", 0.5, 0.5, 0], ["S", "2i", 0.0602, 0.5622, 0.8799], ["S", "2i", 0.3235, 0.0669, 0.6952], ["S", "2i", 0.4244, 0.1771, 0.3001]], "relaxed_in": "r²SCAN+rVV10", "starting_structure": "a calculated one from the Alexandria database"}, "values": {"sites": {"Cu": {"Vzz_1e21_V_per_m2": -1.69, "asymmetry": 0.52, "Vzz_axis": "at 25° to its shortest bond (to S)", "isotope": "63Cu", "quadrupole_coupling_size_MHz": 8.98, "highest_NQR_line_MHz": 4.69}, "Pd": {"Vzz_1e21_V_per_m2": null}, "S1": {"Vzz_1e21_V_per_m2": 18.5, "asymmetry": 0.71, "isotope": "33S", "quadrupole_coupling_size_MHz": 31.0, "highest_NQR_line_MHz": 16.8}, "S2": {"Vzz_1e21_V_per_m2": 14.4, "asymmetry": 0.35, "isotope": "33S", "quadrupole_coupling_size_MHz": 24.2, "highest_NQR_line_MHz": 12.4}, "S3": {"Vzz_1e21_V_per_m2": 14.8, "asymmetry": 0.66, "isotope": "33S", "quadrupole_coupling_size_MHz": 24.8, "highest_NQR_line_MHz": 13.2}}}, "ground_state": {"method": "r²SCAN+rVV10", "program": "dft", "energy_above_hull_meV_per_atom": 83, "magnetic_order": "antiferromagnetic", "kind_of_order_is_decided_in_this_method": false}, "notes_on_the_results": {"notes": ["In 10²¹ V/m², Vzz comes out as +2.39 (asymmetry 0.84) at Pd. That isn't given as a value, since it's what is left of large parts that cancel, on which our codes have disagreed.", "At Cu, a coarser mesh of k-points changes the gradient by 7%.", "By Löwdin's projections, Cu's d orbitals hold 9.60 electrons, and dxy + dx²−y² − (dxz + dyz)/2 − dz² is +0.11, with z along the axis of Vzz. These counts move charge from anions to cations, so they compare only between sites with like neighbours, and to about 0.03 electron. A positive imbalance makes Vzz more positive, but uneven p orbitals, which aren't counted, often outweigh it.", "At S1, S2 and S3, a coarser mesh of k-points may change the gradient by up to a quarter, or by 0.04 × 10²¹ V/m² where it is small.", "Where the asymmetry is near 1, Vzz's sign and axis say little.", "The remaining notes are on the crystal's structure and ground state.", "The magnetic order is undecided, since the lowest states are too close to rank with confidence. Only some starts reach its moments, and DFT often gives such a metal moments that the real one lacks, so this one's may not be real."]}, "run_times": {"this_property": ["r²SCAN+rVV10 single point with electric field gradients, 2 runs (16 atoms, spin-polarised): 3.1 min (600 k-points) and 3.2 min (288 k-points) on 16 vCPUs (Intel Xeon).", "r²SCAN+rVV10 single point (16 atoms, 320 k-points, spin-polarised): 2.0 min on 16 vCPUs (Intel Xeon).", "Together these used 2.2 vCPU-hours."]}}